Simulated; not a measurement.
{"formula": "BaNd2CoO5", "space_group": "Immm", "property": "electric field gradients and quadrupole couplings", "method": {"name": "r²SCAN+U (U = 2.3 eV on Co)", "program": "our DFT code", "known_error": "In our tests on 74 crystals, none a known magnet or with a U, 83 quadrupole couplings lay typically 10% from the measured ones, but small ones can be far off, and in four salts with nearly degenerate d orbitals Fe's Mössbauer splittings were mostly 1.6 to 3 times too large."}, "notes": ["The gradients are for atoms at rest. Vzz is the tensor's principal value of largest size. A coupling is the size of eQVzz/h, for the isotope's tabulated quadrupole moment Q (Stone, IAEA, INDC(NDS)-0833, 2021). A site's number counts its element's sites in the structure's order.", "The gradients are those of the magnetic state, whose order, uneven filling of the orbitals or slight distortion can give a site a gradient or an asymmetry that the structure's symmetry forbids. Where it makes a site's atoms differ, the largest is given. An NQR line leaves out the hyperfine field of that order, which would split it.", "Any hyperfine field from the 4f moments of Nd is left out.", "The remaining notes are on the crystal's structure and ground state.", "Nd is calculated as trivalent, with its 4f electrons held in the core, so their moment and levels are left out. Its PAW file is pslibrary's, regenerated with an added f projector that was set by agreement with VASP.", "In our tests on oxides, the gap in r²SCAN with a U missed measured ones by 0.5 eV on average, and was about as often too wide as too narrow.", "r²SCAN+U can choose the wrong magnetic order, or give one to a crystal that really has none."], "caution": "Some of these results are doubtful; see the notes after them.", "values": {"sites": {"Ba": {"Vzz_1e21_V_per_m2": -8.25, "asymmetry": 0.83, "isotope": "137Ba", "quadrupole_coupling_size_MHz": 47.1, "highest_NQR_line_MHz": 26.1}, "Nd": {"Vzz_1e21_V_per_m2": null}, "Co": {"Vzz_1e21_V_per_m2": 11.8, "asymmetry": 0.34, "Vzz_axis": "along b", "isotope": "59Co", "quadrupole_coupling_size_MHz": 120, "highest_NQR_line_MHz": 25.4}, "O1": {"Vzz_1e21_V_per_m2": -4.49, "asymmetry": 0.82, "isotope": "17O", "quadrupole_coupling_size_MHz": 2.78, "highest_NQR_line_MHz": 0.757}, "O2": {"Vzz_1e21_V_per_m2": -1.16, "asymmetry": 0.47, "isotope": "17O", "quadrupole_coupling_size_MHz": 0.717, "highest_NQR_line_MHz": 0.207}}}, "structure": {"cell": {"a": 3.818, "b": 5.963, "c": 11.87}, "sites": [["Ba", "2a", 0, 0, 0], ["Nd", "4j", 0.5, 0, 0.2971], ["Co", "2c", 0.5, 0.5, 0], ["O", "2d", 0.5, 0, 0.5], ["O", "8l", 0, 0.2428, 0.3543]], "relaxed_in": "r²SCAN+U (U = 2.3 eV on Co)", "starting_structure": "a measured one from the Crystallography Open Database"}, "ground_state": {"method": "r²SCAN+U", "program": "our DFT code", "energy_above_hull_meV_per_atom": 0, "magnetic_order_without_4f_moments": "antiferromagnetic"}, "notes_on_the_results": {"notes": ["In 10²¹ V/m², Vzz comes out as −10.6 (asymmetry 0.55) at Nd. That isn't given as a value, since the 4f electrons are frozen as a round shell, which leaves out their own gradient.", "By Löwdin's projections, Co's d orbitals hold 7.26 electrons, and dxy + dx²−y² − (dxz + dyz)/2 − dz² is +0.18, with z along the axis of Vzz. These counts move charge from anions to cations, so they compare only between sites with like neighbours, and to about 0.03 electron. A positive imbalance makes Vzz more positive, but uneven p orbitals, which aren't counted, often outweigh it.", "Where the asymmetry is near 1, Vzz's sign and axis say little.", "The remaining notes are on the crystal's structure and ground state.", "The electrons with a U may settle in several states, and this is the lowest that a search found in this cell."]}, "run_times": {"this_property": ["Our DFT code, r²SCAN+U single point with electric field gradients (18 atoms, 162 k-points, spin-polarised): 29 s on 16 vCPUs (AMD EPYC).", "Our DFT code, r²SCAN+U single point (18 atoms, 162 k-points, spin-polarised): 32 s on 16 vCPUs (AMD EPYC).", "Together these used 16 vCPU-minutes."]}}